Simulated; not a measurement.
{"formula": "Ba4Bi2O", "space_group": "I4mm", "property": "Seebeck coefficient against doping and temperature", "of": {"carriers": "electrons"}, "method": {"name": "Boltzmann equation at a constant relaxation time, on r²SCAN's bands with spin–orbit coupling and without rVV10", "program": "The DFT code and BoltzTraP2 26.3.1", "known_error": "In our tests on 18 doped crystals with gaps under 1 eV in r²SCAN, it missed 76 measured coefficients by 24 μV/K in the median, and nine in ten by under 100. Our checks add no k-points between the lines that a note describes, so a value can occasionally be off by several times what they show, above all where many bands cross near an edge, as in a supercell."}, "notes": ["The undoped values hang on the gap, and the coefficient above all on the assumption that electrons and holes have the same relaxation time. At 300 K they hold only for a perfect crystal, since a real one's defects can outnumber so few carriers.", "Each mass is that of one parabolic band with as many electrons and the same conductivity or Seebeck coefficient. Those are of the electrons alone, and count the undoped crystal's own among them.", "The values without an axis are for grains of all orientations side by side.", "While one sign of carrier conducts, the coefficient depends on how the relaxation time changes with energy, and not on its length. The second set of values has scattering in proportion to the density of states, which in doped crystals missed measurements by more, nearly always falling short, and sometimes had the wrong sign.", "Doping only moves the Fermi level in the static crystal's bands, which is crude at 10²¹ per cm³. Phonon drag and polarons are left out, and whether the crystal can be so doped or so heated isn't calculated.", "The remaining notes are on the crystal's structure and ground state.", "The ground state's two gaps alone don't show whether spin–orbit coupling has inverted the bands.", "Without spin–orbit coupling, the gap in r²SCAN+rVV10 of a compound of Pb, Bi or Po can be far wider than the real one, as it is in PbTe and Bi₂Te₃.", "With spin–orbit coupling a gap in r²SCAN+rVV10 is usually too narrow, unless the bands are inverted, so it needn't be nearer the real one than the gap without."], "caution": "Some of these results are doubtful; see the notes after them.", "structure": {"cell": {"a": 5.26, "c": 18.766}, "sites": [["Ba", "2a", 0, 0, 0], ["Ba", "2a", 0, 0, 0.3436], ["Ba", "4b", 0, 0.5, 0.1632], ["Bi", "2a", 0, 0, 0.5276], ["Bi", "2a", 0, 0, 0.8023], ["O", "2a", 0, 0, 0.144]], "relaxed_in": "r²SCAN+rVV10", "starting_structure": "a calculated one from the Materials Project"}, "values": {"net_doping_per_cm3": [1e+18, 1e+19, 1e+20, 1e+21], "seebeck_coefficient_microvolt_per_K": {"300 K": [-311, -138, -46, -37], "600 K": [-310, -230, -103, -71], "900 K": [-31, -254, -165, -101]}, "seebeck_coefficient_with_scattering_by_density_of_states_microvolt_per_K": {"300 K": [-252, -83, -1, -12], "600 K": [-260, -154, -15, 8], "900 K": [-28, -166, -49, 23]}, "seebeck_coefficient_by_axis_microvolt_per_K": {"a": {"300 K": [-310, -137, -45, -34], "600 K": [-302, -229, -104, -67], "900 K": [-15, -250, -166, -96]}, "c": {"300 K": [-327, -153, -47, -69], "600 K": [-397, -243, -95, -115], "900 K": [-284, -302, -163, -143]}}, "conductivity_over_relaxation_time_1e18_per_ohm_m_s": {"300 K": [0.13, 1.2, 7.2, 32], "600 K": [0.12, 0.94, 6.5, 31], "900 K": [0.42, 0.81, 5.5, 29]}, "conductivity_over_relaxation_time_by_axis_1e18_per_ohm_m_s": {"a": {"300 K": [0.18, 1.6, 9.7, 45], "600 K": [0.17, 1.3, 8.7, 42], "900 K": [0.59, 1.1, 7.4, 39]}, "c": {"300 K": [0.031, 0.3, 2.3, 6.8], "600 K": [0.03, 0.26, 1.9, 7.8], "900 K": [0.076, 0.22, 1.6, 8.3]}}, "undoped_seebeck_coefficient_microvolt_per_K": {"300 K": 81, "600 K": 50, "900 K": 33}, "undoped_seebeck_coefficient_with_scattering_by_density_of_states_microvolt_per_K": {"300 K": 19, "600 K": 8, "900 K": 17}, "undoped_seebeck_coefficient_by_axis_microvolt_per_K": {"a": {"300 K": 104, "600 K": 69, "900 K": 49}, "c": {"300 K": -330, "600 K": -284, "900 K": -251}}, "undoped_conductivity_over_relaxation_time_1e18_per_ohm_m_s": {"300 K": 0.00076, "600 K": 0.073, "900 K": 0.42}, "undoped_conductivity_over_relaxation_time_by_axis_1e18_per_ohm_m_s": {"a": {"300 K": 0.0011, "600 K": 0.1, "900 K": 0.59}, "c": {"300 K": 0.00012, "600 K": 0.012, "900 K": 0.068}}, "undoped_carriers_of_each_sign_per_cm3": {"300 K": 2600000000000000.0, "600 K": 3.3e+17, "900 K": 2.6e+18}, "fermi_level_above_the_conduction_band_bottom_eV": {"300 K": [-0.03, 0.05, 0.22, 0.48], "600 K": [-0.12, 0.01, 0.2, 0.47], "900 K": [-0.17, -0.07, 0.15, 0.44]}, "conductivity_mass_in_electron_masses": {"300 K": [0.22, 0.24, 0.39, 0.88], "600 K": [0.28, 0.3, 0.44, 0.91], "900 K": [0.38, 0.4, 0.52, 0.98]}, "seebeck_mass_in_electron_masses": {"300 K": [0.24, 0.25, 0.33, 1.2], "600 K": [0.28, 0.29, 0.4, 1.2], "900 K": [0.37, 0.38, 0.51, 1.2]}, "highest_power_factor_over_relaxation_time_1e10_W_per_m_K2_s": {"300 K": 4.6, "600 K": 16, "900 K": 29}, "doping_at_that_power_factor_per_cm3": {"300 K": 7e+20, "600 K": 1e+21, "900 K": 1e+21}, "seebeck_coefficient_at_that_power_factor_microvolt_per_K": {"300 K": -44, "600 K": -71, "900 K": -101}, "with_a_coefficient_of_at_least_100_microvolt_per_K": {"highest_power_factor_over_relaxation_time_1e10_W_per_m_K2_s": {"300 K": 2.2, "600 K": 6.9}, "doping_at_that_power_factor_per_cm3": {"300 K": 1e+19, "600 K": 1e+20}, "seebeck_coefficient_at_that_power_factor_microvolt_per_K": {"300 K": -136, "600 K": -101}}, "gap_of_these_bands_eV": 0.37}, "ground_state": {"method": "r²SCAN+rVV10", "program": "dft", "energy_above_hull_meV_per_atom": 0, "magnetic_order": "none"}, "notes_on_the_results": {"notes": ["The undoped crystal's own electrons and holes change the coefficient by 10 μV/K or more up to 10¹⁸ per cm³ at 600 K and up to 10¹⁹ at 900 K, and the second set's often at heavier doping and lower temperature too. Those values hang on the gap, and on giving electrons and holes the same relaxation time. r²SCAN usually makes a gap too narrow. HSE06 gives these bands a gap of 0.49 eV.", "The bands have a gap of 0.37 eV, against a gap of 0.89 eV without spin–orbit coupling.", "Within 0.3 eV of their bottom, the conduction bands have minima at the zone-boundary point k = (0, 0, 1) (one valley). Here k is in the reciprocal axes of the conventional cell. Valleys with a barrier of under 15 meV between them count as one. Where two bands cross, the interpolation can make the crossing look like a valley.", "The sums count the calculated bands' states within 1.2 eV of the band edges, with BoltzTraP2's limit on the Fermi function's argument (fd._FD_XMAX) set to 60. For the second set, our script finds the mean squared velocity at each energy in bins of 0.005 meV, on up to eight randomly shifted k-meshes.", "BoltzTraP2 interpolated the bands from 209 k-points that symmetry leaves distinct, and misses further points near the edges by about 1 meV. The crystal's lattice planes lie up to 9.4 Å apart, so each k-point near a band edge was put on a line of 12 across the zone, at right angles to those planes. As a check, the sums were repeated with lines of half as many, and with a Fourier series that is smoother from one line to the next, each time with other random shifts. That changes the given tables of Seebeck coefficients and conductivities by 4% or less, with a coefficient's size taken as at least 86 μV/K and at most 500.", "The highest power factor is sought among the dopings of 10¹⁷ to 10²¹ per cm³ that give the coefficient the carriers' own sign, and leave the Fermi level within 0.5 eV of the gap. At 600 and 900 K it is still rising at one of those limits. At 300 and 600 K its coefficient is under 100 μV/K in size, so the carriers' own conduction of heat would leave a poor thermoelectric."]}, "run_times": {"this_property": ["r²SCAN single point, 2 runs (7 atoms): 6 s (36 k-points) and 18 s (147 k-points) on 4 vCPUs (Intel Xeon).", "r²SCAN single point with band energies, 2 runs (7 atoms, 100 k-points): 8 s (bands at 3 k-points) and 15 s (bands at 59 k-points) on 4 vCPUs.", "r²SCAN+SOC single point with band energies, 4 runs (7 atoms, 64 k-points): from 14 s (bands at 20 k-points) to 25 s (bands at 43 k-points) on 16 vCPUs (AMD EPYC), summing to 74 s.", "r²SCAN+SOC single point with band energies (7 atoms, 64 k-points, bands at 121 k-points): 3.1 min on 4 vCPUs (Intel Xeon).", "BoltzTraP2, band interpolation and Boltzmann transport, 3 runs (7 atoms, 18 bands): from 21 s to 34 s (both of those: 209 irreducible k-points) on 4 vCPUs (AMD EPYC), summing to 84 s.", "BoltzTraP2, band interpolation and search for valleys (7 atoms, 18 bands, 94 irreducible k-points): 6 s on 4 vCPUs (AMD EPYC).", "Together these used 41 vCPU-minutes."]}}